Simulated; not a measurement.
{"formula": "BaPtRuO6", "space_group": "P312", "property": "lattice thermal conductivity", "of": {"temperature_K": 600}, "method": {"name": "the phonons' Boltzmann equation with three-phonon, four-phonon and isotope scattering but none by electrons or spins, and wave-like tunnelling between branches, on forces from r²SCAN", "program": "The DFT code, phono3py 4.13 and FourPhonon 1.3, with our own scripts for the force constants", "known_error": "In our test on six metals, against the lattice's part in published calculations that have the electrons' scattering, three came within 15% and three were about 2 to 4 times too high, and four carbides and nitrides that we checked for their high values were 4 to 9 times too high."}, "notes": ["The crystal is taken as perfectly ordered, and any mixing of its elements on one kind of site, as in a solid solution, would usually lower the conductivity, and greatly if their masses differ widely.", "The conductivity is a mean over directions, for the perfect lattice as it is at 0 K, whether or not that survives to this temperature.", "The force constants were fitted to the forces in 158 randomly displaced supercells, without the long-range forces of Born charges, which need a gap.", "The forces are those of the ferromagnetic state that was calculated, at 0 K. Heat that the spins carry is left out, and so is their scattering of phonons. That scattering would lower the lattice's part, above all where the spins are disordered.", "In r²SCAN the crystal has no gap, or one of under 0.1 eV. Heat that electrons carry, which is most of a good metal's, is left out, and so is their scattering of phonons. In our test, InAs, InSb and black phosphorus, whose calculated gaps are under 0.1 eV, came within 13% of their measured conductivities. Cu, TiC and θ-TaN came within 15% of the lattice's part in published calculations that have that scattering, but W was 4 times as high. Al was about 2 to 3.5 times as high as published even without it. TiN, HfN, TaC and NbC, which were checked for their high values, were 4 to 9 times as high as published lattice parts.", "The strongest bonds set the cubic forces' share, which says little of a loosely held atom.", "The carriers' medians are weighted by the heat that each mode carries, and that of the free path needn't be the product of the other two. These medians follow whichever modes still carry the heat, so more scattering can raise them.", "The carriers' speed along a direction is only its part that way, and the figures that name no direction are of the mean.", "Branches are counted from the lowest at each wavevector.", "The phonons' mesh has 1,089 wavevectors, and a listed mode's share of the heat is that of all its equivalent wavevectors together. The modes nearest Γ also stand for the longer waves that the mesh misses, so their shares, and those of the lowest frequencies, depend on the mesh.", "Tunnelling between branches is in the conductivity, and is left out of the shares of the heat and of the medians.", "The heat capacity and the diffusivity too are the vibrations' alone.", "The supercells' electrons are smeared by 0.2 eV, which weakens any anomaly that comes from the Fermi surface.", "Wavevectors q are in the reciprocal axes of the conventional cell.", "The values leave out spin–orbit coupling.", "The remaining notes are on the crystal's structure and ground state.", "Without a U, r²SCAN can turn an insulating oxide or halide with moments into a metal.", "The magnetic orders were compared without spin–orbit coupling, which is strong on Ru, and can change which is lowest.", "r²SCAN can give a metal moments that are too large, or that the real one lacks, and can choose the wrong order."], "caution": "Some of these results are doubtful; see the notes after them.", "values": {"conductivity_W_per_m_K": 2.5, "conductivity_by_axis_W_per_m_K": {"a": 3.1, "b": 3.1, "c": 1.3}, "isotopically_pure_conductivity_W_per_m_K": 2.5, "conductivity_in_100_nm_grains_W_per_m_K": 2.2, "conductivity_by_axis_within_one_100_nm_grain_W_per_m_K": {"a": 2.8, "b": 2.8, "c": 1.1}, "frequency_below_which_heat_is_carried_in_100_nm_grains_cm-1": {"50%": 66, "90%": 196}, "percent_of_heat_by_the_lowest_three_branches_in_100_nm_grains": 60, "lattice_thermal_diffusivity_mm2_per_s": 0.97, "isochoric_heat_capacity_MJ_per_m3_K": 2.56, "heat_carriers": {"median_free_path_nm": 6.8, "median_speed_km_per_s": 2.4, "median_lifetime_ps": 3.3, "percent_of_heat_capacity_that_carries_half_the_heat": 3.6}, "heat_carriers_along_the_best_direction": {"median_speed_km_per_s": 2.0, "median_lifetime_ps": 3.0, "percent_of_heat_capacity_that_carries_half_the_heat": 2.3}, "heat_carriers_along_the_worst_direction": {"median_speed_km_per_s": 1.5, "median_lifetime_ps": 5.1, "percent_of_heat_capacity_that_carries_half_the_heat": 0.66}, "frequency_below_which_heat_is_carried_cm-1": {"50%": 61, "90%": 174}, "percent_of_heat_by_frequency_cm-1": {"0 to 50": 37, "50 to 100": 32, "100 to 150": 15, "150 to 200": 8, "200 to 250": 2, "250 to 300": 3, "over 300": 4}, "percent_of_heat_by_branch": {"1": 20, "2": 23, "3": 21, "4": 3, "5": 1, "6": 11, "7 to 27": 21}, "modes_that_carry_the_most_heat": [{"branch": 3, "at": "q = (1/11, 0, 0)", "equivalent_wavevectors": 6, "frequency_cm-1": 35, "speed_km_per_s": 5.1, "lifetime_ps": 17, "percent_of_heat": 6.2}, {"branch": 3, "at": "q = (1/11, 0, 1/9)", "equivalent_wavevectors": 12, "frequency_cm-1": 42, "speed_km_per_s": 4.7, "lifetime_ps": 6.9, "percent_of_heat": 3.6}, {"branch": 2, "at": "q = (1/11, 0, 1/9)", "equivalent_wavevectors": 12, "frequency_cm-1": 22, "speed_km_per_s": 2.4, "lifetime_ps": 17, "percent_of_heat": 2.3}, {"branch": 3, "at": "q = (0, 0, 1/9)", "equivalent_wavevectors": 2, "frequency_cm-1": 26, "speed_km_per_s": 3.8, "lifetime_ps": 26, "percent_of_heat": 1.9}, {"branch": 1, "at": "q = (1/11, 0, 1/9)", "equivalent_wavevectors": 12, "frequency_cm-1": 20, "speed_km_per_s": 2.7, "lifetime_ps": 8.9, "percent_of_heat": 1.6}, {"branch": 2, "at": "q = (1/11, 1/11, 0)", "equivalent_wavevectors": 6, "frequency_cm-1": 28, "speed_km_per_s": 2.6, "lifetime_ps": 17, "percent_of_heat": 1.2}, {"branch": 3, "at": "q = (1/11, 1/11, 0)", "equivalent_wavevectors": 6, "frequency_cm-1": 58, "speed_km_per_s": 4.3, "lifetime_ps": 5.1, "percent_of_heat": 1.0}, {"branch": 2, "at": "q = (1/11, 0, 0)", "equivalent_wavevectors": 6, "frequency_cm-1": 18, "speed_km_per_s": 2.7, "lifetime_ps": 9.8, "percent_of_heat": 1.0}], "heat_capacity_weighted_anharmonic_linewidth_percent_of_frequency": 3.6, "cubic_forces_at_classical_thermal_displacements_percent_of_harmonic": 23, "four_phonon_percent_of_heat_carrying_phonons_scattering": 14, "tunnelling_percent_of_conductivity": 12}, "structure": {"cell": {"a": 5.267, "c": 5.653}, "sites": [["Ba", "1a", 0, 0, 0], ["Pt", "1d", "1/3", "2/3", 0.5], ["Ru", "1f", "2/3", "1/3", 0.5], ["O", "6l", 0.3861, 0.0072, 0.3111]], "relaxed_in": "r²SCAN", "starting_structure": "a calculated one from the Alexandria database"}, "ground_state": {"method": "r²SCAN", "program": "dft", "energy_above_hull_meV_per_atom": 30, "magnetic_order": "ferromagnetic"}, "notes_on_the_results": {"notes": ["The conductivity would be 15% higher without four-phonon scattering, and 1% lower in the relaxation-time approximation.", "Our own correction for the longest sound waves, which phono3py's mesh samples poorly, gives 6% of the conductivity.", "The grains' walls are taken to scatter every phonon. The conductivity in grains includes 0.31 W/(m K) of tunnelling, which was calculated again with the walls' scattering added to the modes' widths. The values by axis within one grain include tunnelling.", "Tunnelling isn't calculated again for the mean values without four-phonon scattering and with one isotope of each element, but is held at 0.31 W/(m K).", "By the fitted force constants, the lowest optical mode at Γ is 89 cm⁻¹, moving the atoms mostly perpendicular to c, with 74% of its kinetic energy on Ba and 14% on Pt; and the lowest mode of the waves that double the cell, at L, is 33 cm⁻¹, moving the atoms mostly perpendicular to c, with 37% of its kinetic energy on Ba, 29% on Pt, 19% on O and 15% on Ru. Under 40 cm⁻¹ the fit can be off by tens of cm⁻¹, and can hide a weak instability. A mode can be low because its atoms are heavy, so these shares needn't show which atom is held most loosely.", "A separate calculation of its harmonic spectrum, by frozen waves, found no imaginary mode at its own wavevectors.", "The remaining notes are on the crystal's structure and ground state.", "The Ru ions lie on a symmetry axis and, by a rough count from the net moment, may have their d level partly filled. Uniform strains that split it led to no clearly lower state, but no run started from a Jahn–Teller distortion that alternates from ion to ion. So r²SCAN could have missed a gap that needs such a distortion, or an order of the orbitals or charges."]}, "run_times": {"this_property": ["Drawing of randomly displaced supercells: 2 s on 4 vCPUs (AMD EPYC).", "r²SCAN single point, 162 runs (spin-polarised): from 21 s (27 atoms, 45 k-points) to 1.8 min (45 atoms, 84 k-points) on 16 vCPUs, summing to 1.9 h.", "phono3py and FourPhonon, phonon Boltzmann transport with three-phonon scattering and randomly sampled four-phonon processes, after a fit of force constants to given forces (9 atoms, 1,089 three-phonon q-points): 4.3 min on 16 vCPUs (AMD EPYC).", "Together these used 31 vCPU-hours."]}}